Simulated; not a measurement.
{"formula": "InTiTe2", "space_group": "P-3m1", "property": "orbital make-up of the electronic states", "method": {"name": "r²SCAN+rVV10, with Löwdin's projections of the states", "program": "our DFT code", "known_error": "In our tests on 61 crystals, our DFT code and VASP agreed within 0.05 eV on a centre and 1 point on a share nine times in ten, but another choice of orbitals often changes a share by 10 to 60% of itself, and typically moves a centre by 0.1 eV, or by 0.3 for an early metal's d and 0.7 for a metal's p."}, "notes": ["Our DFT code projects the states on free atoms' orbitals, made orthogonal by Löwdin's method, and our own script averages over energy, so counts and shares are approximate.", "A shell's centre is the mean energy of the middle 80% of its filled states, over all its element's atoms, and its marks are the means around their 10% and 90% points. Its count includes its share of the bonds, so a formally empty shell has one too.", "Energies are from the Fermi level, and states are counted down to −17 eV. A shell may have gaps between its marks, so its centre is a mean and needn't be a level. Weight in a distant band can pull a mark far out, and the centre too.", "Densities of states are of both spins, and are converged to about 5%, except beside narrow peaks and in dips. Those at the Fermi level are averaged over about 0.1 eV, so beside a steep edge they take in its tail.", "The rest of the states lies in shells that aren't named, such as most elements' outer s, or in no orbital, as between the atoms. Most metals' empty p shells aren't projected on, so their neighbours' counts and shares take in part of that weight.", "These states are calculated without spin–orbit coupling, which would split In 5p and Te 5p.", "The remaining notes are on the crystal's structure and ground state.", "r²SCAN+rVV10 can give a metal moments that are too large, or that the real one lacks, and can choose the wrong order."], "caution": "The crystal's structure or ground state is in some doubt; see the notes after the results.", "values": {"filled_shells": {"In 5s": {"electrons_per_atom": 1.8, "centre_eV": -4.1, "lower_mark_eV": -6.6, "upper_mark_eV": -1.5}, "In 5p": {"electrons_per_atom": 1.2, "centre_eV": null, "lower_mark_eV": null, "upper_mark_eV": -1.2}, "Ti 3d": {"electrons_per_atom": 2.9, "centre_eV": -2.04, "lower_mark_eV": -5.5, "upper_mark_eV": -0.2}, "Te 5s": {"electrons_per_atom": 1.8, "centre_eV": -11.62, "lower_mark_eV": -12.3, "upper_mark_eV": -9.3}, "Te 5p": {"electrons_per_atom": 4.4, "centre_eV": -3.23, "lower_mark_eV": -5.4, "upper_mark_eV": -1.5}}, "states_at_the_fermi_level_per_eV_per_atom": 0.38, "mean_states_per_eV_per_atom_in_ranges_from_the_fermi_level": {"−1.5 to 0 eV": 0.36, "−0.3 to 0 eV": 0.55, "0 to 0.3 eV": 0.32, "0 to 1.5 eV": 0.85}, "shares_at_the_fermi_level_percent": {"Ti 3d": 67, "Te 5p": 13, "In 5p": 13, "In 5s": 3, "Te 5s": 1, "the rest": 4}, "states_at_the_fermi_level_per_eV_per_atom_of_its_element": {"In 5s": 0.039, "In 5p": 0.19, "Ti 3d": 1.03, "Te 5s": 0.009, "Te 5p": 0.1}}, "structure": {"cell": {"a": 3.925, "c": 8.34}, "sites": [["In", "1a", 0, 0, 0], ["Ti", "1b", 0, 0, 0.5], ["Te", "2d", "1/3", "2/3", 0.3016]], "relaxed_in": "r²SCAN+rVV10", "starting_structure": "a calculated one from the Alexandria database"}, "ground_state": {"method": "r²SCAN+rVV10", "program": "our DFT code", "energy_above_hull_meV_per_atom": 80, "magnetic_order": "ferromagnetic", "kind_of_order_is_decided_in_this_method": false}, "notes_on_the_results": {"notes": ["Part of In 5p lies far down, among the s bands, which pull its lower mark down to −11.8 eV, and can pull its centre too, which comes out at −4.95 eV, so neither is given as a value.", "Within 1.5 eV of the Fermi level the density of states, per eV and atom and averaged over about 0.1 eV, is highest (1.21) at +0.50 eV. Within 1.5 eV of the Fermi level it is lowest (0.24) at −0.90 eV.", "The remaining notes are on the crystal's structure and ground state.", "The magnetic order is undecided, since the lowest states are too close to rank with confidence."]}, "run_times": {"this_property": ["Our DFT code, r²SCAN+rVV10 single point with density of states (4 atoms, 605 k-points, 2,888-point k-mesh for the density of states, spin-polarised): 25 s on 16 vCPUs (AMD EPYC)."]}}